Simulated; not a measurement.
{"formula": "NbCo2Ir", "space_group": "Ama2", "property": "a calculation that gave no result", "of": {"calculation": "magnetocrystalline anisotropy", "settings": {"functional": "r2SCAN", "self-consistent": false}}, "method": {"name": "magnetocrystalline anisotropy, for the crystal as relaxed in r²SCAN", "program": "dft"}, "notes": ["The remaining notes are on the crystal's structure and ground state.", "r²SCAN puts the magnetic metals Cr, Fe and Co too low in energy beside many of their compounds, so one that has been made can seem unstable, most of all where that element is among its competing phases.", "A non-collinear magnetic order, of which none was calculated, may be lower.", "r²SCAN can give a metal moments that are too large, or that the real one lacks, and can choose the wrong order."], "structure": {"cell": {"a": 4.314, "b": 9.313, "c": 5.274}, "sites": [["Nb", "4b", 0.25, 0.1677, 0], ["Co", "4b", 0.25, 0.1628, 0.4972], ["Co", "4b", 0.25, 0.4258, 0.7512], ["Ir", "4b", 0.25, 0.4153, 0.2301]], "relaxed_in": "r²SCAN", "starting_structure": "a calculated one from the Open Quantum Materials Database"}, "ground_state": {"method": "r²SCAN", "program": "dft", "energy_above_hull_meV_per_atom": 44, "magnetic_order": "antiferromagnetic"}, "notes_on_the_results": {"notes": ["The anisotropy is not settled, since the spins' response to spin–orbit coupling comes out unstable. An unstable response may be the method's fault, or the calculated collinear order may be no minimum."]}, "run_times": {"this_calculation": ["r²SCAN single point with force-theorem magnetic anisotropy, stopped by an error, 3 runs (16 atoms, 216 k-points, spin-polarised): 2.0 to 3.5 min each on 16 vCPUs, summing to 8.9 min."]}}